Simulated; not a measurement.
{"formula": "Ba3CaO4", "space_group": "Amm2", "property": "spin–orbit splittings at the band edges", "method": {"name": "r²SCAN with spin–orbit coupling", "program": "dft", "known_error": "In our tests on 11 semiconductors with no atom heavier than tellurium, r²SCAN's split-off energies were typically 5% under the measured ones (in Carrier and Wei, arXiv:cond-mat/0403409), while its gaps are usually too narrow, and its spin splittings have had only one test against measurement (Sakano et al., arXiv:1205.3005)."}, "notes": ["The bands, and so the gap, were made self-consistent with spin–orbit coupling, with no atom moved.", "The remaining notes are on the crystal's structure and ground state.", "The gap in r²SCAN is typically 20 to 30% too narrow, by our tests."], "caution": "Some of these results are doubtful; see the notes after them.", "structure": {"cell": {"a": 5.317, "b": 7.775, "c": 7.768}, "sites": [["Ba", "2a", 0, 0, 0], ["Ba", "4e", 0.5, 0.2499, 0.246], ["Ca", "2a", 0, 0, 0.4725], ["O", "2b", 0.5, 0, 0.5049], ["O", "2b", 0.5, 0, 0.9955], ["O", "4d", 0, 0.2205, 0.2879]], "relaxed_in": "r²SCAN", "starting_structure": "a calculated one from the Open Quantum Materials Database"}, "values": {"r²SCAN_gap_without_the_coupling_eV": 2.78, "r²SCAN_gap_with_the_coupling_eV": 2.75, "valence_top_at": "Γ", "conduction_bottom_at": "Γ", "valence_spin_splitting_meV": 0, "valence_spin_splitting_coefficient_α_eV_Å": "under 0.05", "conduction_spin_splitting_meV": 0, "conduction_spin_splitting_coefficient_α_eV_Å": "under 0.05"}, "ground_state": {"method": "r²SCAN", "program": "dft", "energy_above_hull_meV_per_atom": 103, "magnetic_order": "none"}, "notes_on_the_results": {"notes": ["Without the coupling, the valence edge at Γ has three levels within 100 meV. With it, the second pair of levels there lies 50 meV lower than the first, and the third 184 meV lower. The closest fit to one threefold level has a split-off energy of 144 meV. That doesn't count as a value, since without the coupling another level lies only 185 meV beyond them, and may be among those pairs.", "Without the coupling, the conduction edge at Γ has three levels within 220 meV. With it, the second pair of levels there lies 176 meV higher than the first, and the third 220 meV higher. The closest fit to one threefold level has a split-off energy of 6.7 meV. That doesn't count as a value, since unrelated levels can fit so small an energy by chance.", "Spins at the valence edge: the band's two branches lie within 1 meV of each other. Near Γ they have no splitting that is linear in k, or one with a coefficient under 0.05 eV Å.", "Spins at the conduction edge: the band's two branches lie within 1 meV of each other. Near Γ they have no splitting that is linear in k, or one with a coefficient under 0.05 eV Å."]}, "run_times": {"this_property": ["r²SCAN+SOC single point with band energies (8 atoms, 54 k-points, with a search for the band edges over many further k-points): 19 s on 16 vCPUs (AMD EPYC)."]}}